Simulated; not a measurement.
{"property": "core-level binding energies and their shifts (XPS)", "surface": "hydroxylated wurtzite ZnO(0001), with 5.6 bridging OH per nm²", "species": "HCOOH (formic acid), after a reaction on the surface. It is split into OH (bonded to the surface's Zn) and CHO (bonded to the surface's O and Zn). Within the adsorbate 1 C–O bond opened. Within the slab 5 Zn–O and 1 O–H bonds opened and 1 O–H bond formed.", "structure_from": "r²SCAN+rVV10 in our DFT code relaxed it, after a search with a learned potential. That search was for the whole adsorbate and met this product on the way, so other products may lie lower, and the barrier to it wasn't calculated. In that functional it lies at -2.20 eV from the clean slab and the free adsorbate.", "series": ["Core levels of the products of the adsorption of HCOOH on hydroxylated (0001) faces of semiconductors, changing the compound", "Core levels of the products of the adsorption of HCOOH on hydroxylated crystalline oxides, changing the oxide"], "slab": "The slab was cut from the bulk crystal, with 4 bilayers, of which the lowest 2 are held. It has one OH for every two top Zn, at places that were sought with the learned potential PET-MAD and ranked in r²SCAN+rVV10. Its back has H on half of the O, which fills its bands. Here its cell has 14 H, 56 O, 48 Zn and C in all, on 1.08 nm², which makes 0.92 of the added species per nm². The slab is undoped, so the field of the crystal's spontaneous polarisation isn't screened by carriers.", "definition": "A binding energy is the energy that takes one electron out of that atom's core shell, with the other electrons relaxed and the nuclei held, as in the main line of an X-ray photoelectron spectrum (XPS). It counts from the clean face's vacuum level, with the substrate's own lines held where they are on the clean face, as spectra are aligned in practice. A measured spectrum counts from the sample's Fermi level, and so lies several eV lower, so it's the distances between the lines here, the substrate's included, that compare with one. A shift is this line less the other, so that a positive one is a higher binding energy. Its initial-state part is the change in the depth of the shell's Kohn–Sham level without a hole, and its final-state part is the rest, which is negative where the hole is better screened. Satellites, multiplets and vibrations are left out.", "method": "Plane-wave PAW DFT in VASP 6.6.1, in r²SCAN, HSE06 and PBEsol, all on that one structure, with a cutoff of 450 eV, real-space projectors, Gaussian smearing of 0.05 eV, the Γ point, and the Coulomb kernel cut off across the vacuum. The PAW files are H, O, Zn and C. Each energy is the difference of two self-consistent total energies, with and without the hole (ΔSCF). The hole is spherical and has no spin, and the rest of the core is frozen. The runs have no spin. The electron leaves the slab. Our own classical correction turns the thin slab, with a hole in every cell, into a thick solid with one hole. It treats the hole as a charge in a layered dielectric (after Komsa and Pasquarello, Phys. Rev. Lett. 110, 095505, 2013), whose permittivity is the slab's own answer to a field in r²SCAN. With a hole the bands' fillings are held, with few or no empty bands, so VASP's warnings of too few bands and of their order are expected. The energy is minimised until a step gains under 3 meV, or for at most 16 steps (twice, if those still gain over 30), in PBEsol from the ground state's orbitals, and then in each other functional from the last one's. That aims at the state which grows out of the ground state, though where the hole pulls an empty level down, electrons can drift into it. Charges are Bader's, from critic2, and count the hole's own. They're only a rough guide to a shift, since a hole makes its atom's basin swell, and the border between two atoms of one element moves easily. So a species' gain of Bader electrons overstates what the hole draws from the slab, most of all where its atom is bonded to the surface. A bond here is a distance within about 0.4 Å of the sum of two covalent radii.", "scale": "The calculation gives only differences, so each functional is made to match one measured line of each element, which no shift depends on: O 1s at 539.9 eV in H2O gas (as given by Ozaki et al., 2016); C 1s at 290.84 eV in CH4 gas (as given by Wang and Chong, 2025); Zn 2p3/2 at 1021.8 eV from the Fermi level in zinc (as given by the X-Ray Data Booklet), with HSE06 made to match r²SCAN on ZnMe2 gas instead. ", "known_errors": "Our lab check was on OH, water and small molecules on oxides, half of them on TiO₂. r²SCAN missed 14 measured shifts between two lines of one element in one sample by 0.30 eV on average, or 11% of their mean size (HSE06 by 0.31 eV and PBEsol by 0.29 eV), and by 1.1 at most, and had the right sign in 14 of the 14 of 0.2 eV or more. It missed 4 distances between lines of unlike elements by 0.34 eV on average, or 0.16% (HSE06 by 0.26 eV and PBEsol by 0.53 eV), and by 0.5 at most. That met our own marks. The scale of Zn is set in a metallic crystal, and carries over to other materials less well. On such scales r²SCAN's binding energies of gases were off from measurements by -0.1 to +0.1 eV for Sn, -1.2 to -0.3 eV for Ti, -1.1 to -0.3 eV for Cr, +0.3 to +0.4 eV for Fe and +0.2 to +0.9 eV for Co (at most 0.3%), and no other element was tested. A distance between such a line and another element's has that error too, and shifts between like compounds should be surer. On the molecules by which we chose the PAW files, r²SCAN's shifts differed on average from those of all-electron PySCF, whose whole core relaxes, by 0.03 eV for O (2%; 8 molecules; 0.05 eV in the final-state part alone), 0.05 eV for C (1%; 10 molecules; 0.03 eV in the final-state part alone) and 0.14 eV for Zn (6%; 3 molecules; 0.29 eV in the final-state part alone). In tests on a few insulators and semiconductors, a line moved by 0.03 eV on average and 0.16 at most with the holes twice as far apart, at the same coverage (21 holes, in PBEsol); by 0.03 eV on average and 0.10 at most with a thicker slab (9 holes, in PBEsol); by 0.01 eV on average and 0.08 at most with a finer k-mesh (15 holes, in PBEsol); by 0.03 eV on average and 0.13 at most with a cutoff of 600 eV and exact projectors (9 holes, in r²SCAN). Between our thin slabs of one compound, the distance of the substrate's own lines from each other varies by up to about 0.4 eV (0.7 in SrTiO₃). No shift of a surface species from a free molecule was checked against measurements, and such a one also has the error of the face's vacuum level. The lines are for this coverage, and include the field of the species in the other cells. In three PBEsol tests outside metals, a quarter of the coverage moved a line by 0.14 to 0.37 eV, or 14 to 27% of the species' change to the vacuum level. A line also depends on its structure: bonds 0.02 Å shorter moved one molecule's Hf 4f by 0.22 eV.", "not_calculated": "The lines of 2 further sorts of atom in or beside the species.", "substrate": {"about": "Its own lines are of a hole on one atom near the clean slab's middle, which is only 5 Å under its outermost atoms, moved by their initial-state shifts to the mean of that element's atoms there.", "doubt": "This polar slab has a field of its own, which tilted the inner levels by about 0.14 eV a bilayer in a PBEsol test of one ending. That lowers the top's lines against the substrate's own by roughly 0.2 eV, which isn't taken out, and can be most of a shift.", "binding_energy_eV": {"Zn 2p3/2": {"r²SCAN": 1024.07, "HSE06": 1024.06, "PBEsol": 1024.09}, "O 1s": {"r²SCAN": 533.28, "HSE06": 533.11, "PBEsol": 533.52}}, "standard_deviation_of_those_atoms'_levels_in_r²SCAN_eV": {"Zn": 0.13, "O": 0.07}, "electronic_permittivity_in_the_slab's_middle_in_r²SCAN": 4.5, "change_of_the_vacuum_level_from_the_clean_face's_in_r²SCAN_eV": 0.61}, "lines": [{"line": "O 1s", "atom": "O1", "which_is": "O in OH, bonded to H, and to 3 Zn of the surface", "atoms_like_it_with_itself": 1, "bond_lengths_ang": {"H": [0.96], "surface Zn": [2.11, 2.13, 2.16]}, "height_over_the_clean_face's_outermost_heavy_atom_ang": 0.0, "binding_energy_eV": {"r²SCAN": 534.51, "HSE06": 534.39, "PBEsol": 534.6}, "shifts": [{"from": "the substrate's own line", "eV": {"r²SCAN": 1.23, "HSE06": 1.28, "PBEsol": 1.08}, "initial-state_part_in_r²SCAN_eV": 0.15, "final-state_part_in_r²SCAN_eV": 1.08}, {"from": "free HCOOH's O bonded to H and C", "eV": {"r²SCAN": -6.25, "HSE06": -6.35, "PBEsol": -6.16}, "initial-state_part_in_r²SCAN_eV": -3.64, "final-state_part_in_r²SCAN_eV": -2.61}], "in_r²SCAN": {"bader_charge_without_and_with_the_hole_e": [-1.31, -0.85], "species'_gain_of_bader_electrons_with_the_hole": 0.29, "correction_for_the_hole's_images_already_included_eV": 2.96}}, {"line": "C 1s", "atom": "C2", "which_is": "C in CHO, bonded to H and O, and to O of the surface", "atoms_like_it_with_itself": 1, "bond_lengths_ang": {"H": [1.11], "O": [1.24], "surface O": [1.27]}, "height_over_the_clean_face's_outermost_heavy_atom_ang": 1.3, "doubt": "Its energy was slow to settle, probably as electrons drifted into a level that the hole pulls down. So every functional's value may include some or all of that transfer, and a measured line may be split, or lie higher. ", "binding_energy_eV": {"r²SCAN": 291.84, "HSE06": 292.24, "PBEsol": 291.76}, "shifts": [{"from": "free HCOOH's C bonded to H and 2 O", "eV": {"r²SCAN": -3.88, "HSE06": -3.68, "PBEsol": -3.83}, "initial-state_part_in_r²SCAN_eV": -1.42, "final-state_part_in_r²SCAN_eV": -2.46}], "in_r²SCAN": {"bader_charge_without_and_with_the_hole_e": [1.67, 0.46], "species'_gain_of_bader_electrons_with_the_hole": 1.08, "correction_for_the_hole's_images_already_included_eV": 2.99}}, {"line": "O 1s", "atom": "O3", "which_is": "O in CHO, bonded to C, and to Zn of the surface", "atoms_like_it_with_itself": 1, "bond_lengths_ang": {"C": [1.24], "surface Zn": [2.14]}, "height_over_the_clean_face's_outermost_heavy_atom_ang": 0.8, "binding_energy_eV": {"r²SCAN": 535.53, "HSE06": 535.48, "PBEsol": 535.57}, "shifts": [{"from": "the substrate's own line", "eV": {"r²SCAN": 2.25, "HSE06": 2.37, "PBEsol": 2.04}, "initial-state_part_in_r²SCAN_eV": 0.93, "final-state_part_in_r²SCAN_eV": 1.32}, {"from": "free HCOOH's O bonded to C", "eV": {"r²SCAN": -3.35, "HSE06": -3.39, "PBEsol": -3.4}, "initial-state_part_in_r²SCAN_eV": -1.25, "final-state_part_in_r²SCAN_eV": -2.1}], "in_r²SCAN": {"bader_charge_without_and_with_the_hole_e": [-1.25, -0.72], "species'_gain_of_bader_electrons_with_the_hole": 0.34, "correction_for_the_hole's_images_already_included_eV": 3.11}}, {"line": "Zn 2p3/2", "atom": "Zn4", "which_is": "surface Zn bonded to 4 O, and to O of the species", "atoms_like_it_with_itself": 4, "bond_lengths_ang": {"O": [2.0, 2.0, 2.05, 2.25], "species O": [2.11]}, "height_over_the_clean_face's_outermost_heavy_atom_ang": -1.1, "binding_energy_eV": {"r²SCAN": 1024.2, "HSE06": 1024.22, "PBEsol": 1024.15}, "shifts": [{"from": "the substrate's own line", "eV": {"r²SCAN": 0.13, "HSE06": 0.16, "PBEsol": 0.07}, "initial-state_part_in_r²SCAN_eV": -0.24, "final-state_part_in_r²SCAN_eV": 0.37}], "in_r²SCAN": {"bader_charge_without_and_with_the_hole_e": [1.33, 1.91], "range_of_the_like_atoms'_initial-state_shifts_from_this_one_eV": [-0.03, 0.12], "correction_for_the_hole's_images_already_included_eV": 2.82}}, {"line": "O 1s", "atom": "O5", "which_is": "surface O bonded to Zn, and to C of the species", "atoms_like_it_with_itself": 1, "bond_lengths_ang": {"Zn": [2.04], "species C": [1.27]}, "hydrogen_bonds": ["accepted from O, 1.87 Å from the H"], "height_over_the_clean_face's_outermost_heavy_atom_ang": 0.7, "binding_energy_eV": {"r²SCAN": 535.69, "HSE06": 535.63, "PBEsol": 535.74}, "shifts": [{"from": "the substrate's own line", "eV": {"r²SCAN": 2.41, "HSE06": 2.52, "PBEsol": 2.21}, "initial-state_part_in_r²SCAN_eV": 1.15, "final-state_part_in_r²SCAN_eV": 1.26}], "in_r²SCAN": {"bader_charge_without_and_with_the_hole_e": [-1.25, -0.73], "correction_for_the_hole's_images_already_included_eV": 3.09}}, {"line": "O 1s", "atom": "O6", "which_is": "surface O bonded to 2 H and Zn", "atoms_like_it_with_itself": 1, "bond_lengths_ang": {"H": [0.98, 1.01], "Zn": [2.07]}, "hydrogen_bonds": ["donated to O, 1.87 Å from the H", "donated to O, 1.62 Å from the H"], "height_over_the_clean_face's_outermost_heavy_atom_ang": 0.6, "binding_energy_eV": {"r²SCAN": 536.27, "HSE06": 536.26, "PBEsol": 536.2}, "shifts": [{"from": "the substrate's own line", "eV": {"r²SCAN": 3.0, "HSE06": 3.15, "PBEsol": 2.67}, "initial-state_part_in_r²SCAN_eV": 1.16, "final-state_part_in_r²SCAN_eV": 1.84}], "in_r²SCAN": {"bader_charge_without_and_with_the_hole_e": [-1.34, -0.84], "correction_for_the_hole's_images_already_included_eV": 3.03}}, {"line": "Zn 2p3/2", "atom": "Zn7", "which_is": "surface Zn bonded to 4 O", "atoms_like_it_with_itself": 3, "bond_lengths_ang": {"O": [1.94, 1.97, 1.98, 2.06]}, "height_over_the_clean_face's_outermost_heavy_atom_ang": -1.3, "binding_energy_eV": {"r²SCAN": 1024.52, "HSE06": 1024.57, "PBEsol": 1024.48}, "shifts": [{"from": "the substrate's own line", "eV": {"r²SCAN": 0.45, "HSE06": 0.51, "PBEsol": 0.39}, "initial-state_part_in_r²SCAN_eV": 0.24, "final-state_part_in_r²SCAN_eV": 0.21}], "in_r²SCAN": {"bader_charge_without_and_with_the_hole_e": [1.29, 1.86], "range_of_the_like_atoms'_initial-state_shifts_from_this_one_eV": [-0.09, 0.04], "correction_for_the_hole's_images_already_included_eV": 2.79}}], "agreement_of_the_functionals": {"shifts_whose_sign_they_agree_on": 8, "shifts_whose_sign_they_disagree_on": 0, "other_shifts_within_0.1_eV_of_zero_in_one_or_more": 1, "their_mean_span": "0.22 eV, or 9% of the shifts' mean size"}, "clean_face's_top_atoms'_binding_energies_in_r²SCAN_eV": ["O bonded to H and 3 Zn, 0.0 Å deep: 534.63", "Zn bonded to 5 O, 1.1 Å deep: 1024.53", "Zn bonded to 4 O, 1.4 Å deep: 1024.38", "O bonded to 4 Zn, 1.7 Å deep: 533.29", "O bonded to 4 Zn, 2.1 Å deep: 533.06"], "structure": {"about": "In Å, with z along the outward normal. The atoms with lines are numbered, and the rest of the species and the slab's nearest atoms follow.", "cell_ang": [[11.174, 0.0, 0.0], [-5.587, 9.677, 0.0], [0.0, 0.0, 24.0]], "atoms": ["O1 0.00 0.00 0.00", "C2 -1.00 4.14 1.23", "O3 0.10 4.50 0.77", "Zn4 0.89 1.50 -1.19", "O5 -1.96 3.60 0.61", "O6 -4.33 5.12 0.55", "Zn7 3.62 0.24 -1.37", "H 0.04 -0.02 0.96", "H -1.17 4.29 2.31", "H -3.61 4.48 0.74", "H -3.87 6.02 0.59", "O 1.84 -0.02 -2.09", "O 4.64 1.81 -1.98", "O 4.69 -1.38 -1.77", "O 1.61 3.20 -1.96", "Zn -1.84 3.34 -1.41", "O -1.03 1.65 -1.87", "O 2.81 1.59 -0.03", "Zn -4.77 4.95 -1.46", "Zn -1.80 -0.10 -1.14", "Zn 0.89 4.86 -1.18", "Zn 0.92 -1.53 -1.20", "H 2.53 4.93 0.91", "O 2.46 -2.27 0.20", "O -0.96 -1.75 -1.90", "H 2.84 1.56 0.93", "O 2.76 4.92 -0.02", "O -1.03 5.07 -1.87", "O -3.84 6.52 -2.09", "Zn 3.45 3.31 -1.16", "H 2.81 -1.73 0.91", "Zn 4.57 1.74 -3.95", "O -3.73 3.36 -1.98"]}, "run_times": ["the ground state of a slab in VASP, in PBEsol and then r²SCAN and then HSE06, with its answer to a field (119 atoms): 2,546 s on 16 vCPUs (AMD EPYC).", "a core hole of a slab in VASP, in PBEsol and then r²SCAN and then HSE06, 7 runs (119 atoms): 1,137 to 2,419 s each on 16 vCPUs (AMD EPYC, Intel Xeon)."]}